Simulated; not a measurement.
{"formula": "Na2BeSiO4", "space_group": "P2_1/c", "property": "point defect", "of": {"defect": "Si vacancy"}, "method": {"name": "r²SCAN supercell at one k-point, searched from several starting structures in PBEsol, corrected for its size, and set against HSE06's band edges", "program": "VASP 6.6.1, with our DFT code for the band edges and the permittivity, and pydefect 0.10.1 for the correction"}, "notes": ["Charges from +2 to −4 were calculated, in a supercell of 128 atoms whose images lie 12.1 Å apart. There, at one mean-value k-point, away from Γ, VASP relaxed 65 defect structures with PBEsol, and then, with r²SCAN, the best at each charge that the defect held. A relaxation stops, often at its first step in the second functional, once it is predicted to gain under 4 meV more in the first or 8 meV in the second, and that gain is counted. One that runs out of steps may have up to 50 meV left. The size correction (after Kumagai and Oba) uses a static permittivity of 4.8 to 7.7 by axis.", "The remaining notes are on the crystal's structure and ground state.", "The gap in r²SCAN is typically 20 to 30% too narrow, by our tests."], "caution": "Some of these results are doubtful; see the notes after them.", "values": {"stable_charges": null, "transition_levels": null, "formation_energy_with_fermi_level_at_valence_band_top_eV": null, "formation_energy_with_fermi_level_in_mid_gap_eV": null}, "structure": {"cell": {"a": 7.023, "b": 4.938, "c": 9.896, "beta": 90.03}, "sites": [["Na", "4e", 0.0015, 0.2097, 0.1102], ["Na", "4e", 0.2642, 0.6837, 0.1397], ["Be", "4e", 0.499, 0.6582, 0.412], ["Si", "4e", 0.278, 0.156, 0.3419], ["O", "4e", 0.0605, 0.2354, 0.3756], ["O", "4e", 0.3143, 0.6635, 0.8787], ["O", "4e", 0.3174, 0.207, 0.1807], ["O", "4e", 0.4385, 0.168, 0.9254]], "relaxed_in": "r²SCAN", "starting_structure": "a calculated one from the Materials Project"}, "ground_state": {"method": "r²SCAN", "program": "our DFT code", "energy_above_hull_meV_per_atom": 0, "magnetic_order": "none"}, "notes_on_the_results": {"notes": ["The band edges are HSE06's, by our DFT code, 6.5 eV apart. Aligned by the mean electrostatic potential, HSE06's valence-band top lies 0.83 eV below r²SCAN's, and its conduction-band bottom 0.20 eV above r²SCAN's, whose gap is 5.49 eV with the supercell's settings. Unless it is said below, a deep level stays put while those edges move, so its depth changes by that edge's shift.", "The defect's levels aren't settled, since at a charge of 0 and −2 a run didn't finish or didn't settle.", "The study goes on without counting those runs of the defect, so none of the numbers below is settled. As the Fermi level rises through the gap, the defect's charge goes from +2 to +1, then 0, then −1, then −2, then −3, then −4. (+2/+1) lies 1.66 eV above the valence-band top and 4.86 eV below the conduction-band bottom. (+1/0) lies 2.50 eV above the valence-band top and 4.03 eV below the conduction-band bottom. (0/−1) lies 3.06 eV above the valence-band top and 3.47 eV below the conduction-band bottom. (−1/−2) lies 3.40 eV above the valence-band top and 3.13 eV below the conduction-band bottom. (−2/−3) lies 3.65 eV above the valence-band top and 2.88 eV below the conduction-band bottom. (−3/−4) lies 4.83 eV above the valence-band top and 1.69 eV below the conduction-band bottom.", "At a charge of −4, one Na atom nearby moves 3.1 Å, into the empty site, and then has 4 O at 2.08 to 2.31 Å. At a charge of −3, with one unpaired electron and 71% of the atoms' spin on one O, one Na atom nearby moves 3.0 Å, into the empty site, and then has 4 O at 2.06 to 2.21 Å. At a charge of −2, with two unpaired electrons and 91% of the atoms' spin on three O, one Na atom nearby moves 1.7 Å towards the site, and then has 4 O at 2.14 to 2.34 Å, 1 Be at 2.52 Å and 1 Na at 2.61 Å. At a charge of −1, with three unpaired electrons and 81% of the atoms' spin on three O, one Na atom nearby moves 1.3 Å towards the site, and then has 6 O at 2.21 to 2.62 Å, 1 Be at 2.57 Å and 1 Na at 2.62 Å. At a charge of 0, with two unpaired electrons and 87% of the atoms' spin on three O, one O atom nearby moves 1.5 Å, into the empty site, and then has 1 O at 1.40 Å.", "Formation energy, not settled: 5.86 eV with the Fermi level in mid-gap (1.90 eV at the valence-band top and −5.10 eV at the conduction-band bottom), under the conditions of growth that favour the defect most, with a chemical potential, counted from the element at 0 K, of −8.26 eV for Si, in equilibrium with O₂ gas at 1000 K and 1 bar, solid BeO from the Materials Project and solid Na₄SiO₄ from the Materials Project. Under the conditions that favour it least, it costs 8.26 eV more. Where the energy is below zero, the defect would form until it had moved the Fermi level.", "At a charge of −2 the defect can capture a hole from the valence-band top, which frees 3.40 eV. Its luminescence isn't settled, since its levels aren't, so these numbers are only for information. The atoms then move, by 3.2 amu^½ Å in mass-weighted distance, and give 0.92 eV to phonons, so the emission peaks at 2.48 eV. Of that relaxation, 0.42 eV is the correction for the cell's size, mostly for the ions' polarisation beyond it. The motion and its forces are only those within the cell. By the forces that set off that motion, the phonons' mean energy is 75 meV, and so the Huang–Rhys factor is 12. That makes the band 0.62 eV wide at half its height in the cold, and 0.66 eV at 300 K. The two states' parabolas cross 1.7 eV up, which is the classical barrier to capture without light. Any error in HSE06's gap passes into these energies.", "At a charge of 0 and −2 at least one starting structure didn't settle, or rearranged the whole cell, and is left out. At a charge of −2 or above, the vacancy's holes can bond the anions around it in many ways. So further starting structures brought those anions together, or moved one towards the empty site. The most promising new structures, if any, were also relaxed in r²SCAN, and count where it finds them clearly lower. A still lower one isn't ruled out. The spin isn't settled, since with no unpaired electrons the charge of 0 lies only about 0.06 eV higher than with two.", "Each charge's spin was chosen at a k-point that splits degenerate levels, and in PBEsol unless another came close there, so a higher one may be the true one. At a charge of −4 and −3 it has in effect become Na on Si's site beside a vacancy of Na. No barrier to that change was calculated, so a plain vacancy may persist, with other levels. Only the nearest neighbours are listed, so longer bonds may be left out."], "on_the_method": {"known_error": "This sort of defect wasn't checked systematically, but donors' levels deeper than 0.1 eV were 0.4 eV from measured ones on average, and anion vacancies' 0.6 eV; formation energies were 0.5 eV off for Schottky and Frenkel pairs, nearly all in halides, and a like calculation of neutral oxygen vacancies was 0.8 eV off."}}, "run_times": {"this_property": ["Our DFT code, r²SCAN single point (32 atoms, 32 k-points): 15 s on 4 vCPUs (Intel Xeon 6975P-C).", "Our DFT code, HSE06 single point with band energies (32 atoms, 18 k-points, bands at 1 k-point): 2.2 min on 16 vCPUs (Intel Xeon).", "Our DFT code, r²SCAN single point with band energies (32 atoms, 72 k-points, bands at 4 k-points): 41 s on 4 vCPUs (Intel Xeon Platinum 8488C).", "Our DFT code, r²SCAN DFPT Γ-point phonons, permittivity and Born charges with their ground state (32 atoms, 32 k-points, further k-points of its own for the field's response): 40 s on 16 vCPUs (AMD EPYC).", "pydefect, finite-size charge corrections, 55 runs: 2 to 3 s each on 4 vCPUs, summing to 1.9 min.", "Its runs, timed or not, include those on the perfect crystal, and any on an element, but not those behind its hull of competing phases."]}}